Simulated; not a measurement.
{"material": "amorphous SiO₂/largely crystalline HfO₂ with an oxide layer of 50% Nb and 50% Tl", "family": "dipole layers between amorphous silica and largely crystalline hafnia", "design": {"dopant": "Nb", "codopant": "Tl", "share": 50}, "added_cations_1e14_per_cm2": {"Nb": 3.63, "Tl": 3.63}, "method": "Learned potentials made this structure. NEP89 quenched the two films, and PET-MAD relaxed them, and then, with every mass set to 25 u, melted the middle of the stack at 5000 K, held it at 3200 K for 4.5 ps, cooled it to 1400 K in 9 ps and then to 100 K, and relaxed it. r²SCAN at 500 eV (PAW, Γ point, dipole correction) then relaxed it for up to 12 steps, towards 0.12 eV/Å. Atoms tagged 0 stayed where the potentials put them, and those tagged 2 moved as one body. The undoped stacks' and crystalline oxides' values were calculated beforehand in the DFT code, with the same PAW files. A threshold shift is the vacuum step of a blank, which is the same stack with a layer of HfO₂, less this stack's.", "check_against_measurements": "This method missed its check: for six elements, differences between mean shifts were 0.32 V off, where 0.25 was allowed and predicting no change gives 0.44. That supports a large change's direction, and not its size. The other quantities are unchecked. No measured shift was compared for Nb. No measured shift was compared for Tl.", "limits": "There is no silicon channel, gate metal or fixed charge, and the layer was put at the interface by hand. The potentials have no explicit long-range electrostatics. PET-MAD's energies favour large dipoles more than r²SCAN's do, so it probably exaggerates differences between layers. The slab's free faces can set its gap. The melt's height is fixed by an assumed volume for each oxide, which the added thickness mostly repeats.", "note": "This is one small glass. Its step scatters from glass to glass by 0.6 to 1.2 V, depending on the layer, so only the mean of many is a prediction. A state's shares are as the DFT code divides it among the atoms, and another division would give other shares.", "zero_of_the_shifts": "The blank only adds HfO₂ to HfO₂, which should shift nothing, yet its vacuum step lies 0.26 ± 0.05 V from that of the stack with no layer, for an unknown cause. So the zero of these shifts is unsure by about that much, and those from the blank were mostly more negative than the measured ones.", "threshold_shift_of_all_cells_V": {"mean": -0.577, "standard_error": 0.077, "cells": 125, "mean_from_the_stack_with_no_layer": -0.313}, "r2SCAN": {"vacuum_step_hafnia_less_silica_eV": -0.708, "slab_gap_eV": 3.012, "highest_filled_state_shares": {"O": 0.56, "Si": 0.02, "Hf": 0.02, "Nb": 0.02, "Tl": 0.39}, "lowest_empty_state_shares": {"O": 0.33, "Si": 0.0, "Hf": 0.03, "Nb": 0.62, "Tl": 0.02}, "threshold_shift_V": -0.026, "largest_force_left_eV_per_angstrom": 0.118, "dopants": {"Nb": {"effective_coordination_number": 4.11, "oxygen_bond_angstrom": 1.887, "share_of_its_oxygens_on_Si": 0.2, "share_of_its_oxygens_on_Hf": 0.47}, "Tl": {"effective_coordination_number": 4.69, "oxygen_bond_angstrom": 2.698, "share_of_its_oxygens_on_Si": 0.2, "share_of_its_oxygens_on_Hf": 0.67}}, "Si_O_Si_bridges": 46, "oxygens_on_one_Si": 4, "O_O_bonds": 0}, "structure_from_the_learned_potentials": {"cell_angstrom": [10.5, 10.5, 30.0], "elements": "O O Si O O O O O O O Si O O O Si Si O O Si Si O O Si Si O O Si O Si Si O Si Si Si Si Si O Si Si O Si O Si O O O O O Si O O O O O O Si O O O O O O O Si O O Si O O O O O O Hf Hf Hf O O O Hf O O O O O Hf O O O Hf Hf Hf O O O Hf O O O O O Hf O O O O O O O Hf O O O O Hf O Hf O O Hf Hf O O O Hf O O O O O Hf O Hf Hf Hf Hf O Hf O O O Hf O Hf O O O Nb O O O Tl O Tl O O O Nb Nb Tl O O Tl Nb", "tags": "10100010110100101111011010000011100011111111101011110000100000100001011122112221211122111112122221211212212122121111121221112222222111121112222111111111111111111111", "positions_angstrom": [[8.378, 8.644, 10.28], [10.096, 2.97, 6.344], [1.007, 9.682, 11.47], [10.276, 7.886, 8.468], [8.275, 9.634, 7.824], [0.673, 5.413, 7.586], [8.234, 4.53, 10.747], [6.567, 9.819, 5.679], [1.116, 6.263, 10.007], [0.809, 0.625, 12.179], [7.968, 6.648, 6.693], [3.976, 7.188, 16.725], [10.433, 0.871, 7.889], [6.603, 4.826, 8.685], [6.226, 7.26, 12.484], [10.237, 1.318, 6.334], [2.537, 4.57, 14.608], [9.075, 1.972, 12.966], [7.892, 1.362, 11.976], [2.165, 5.491, 10.965], [8.426, 7.992, 5.838], [3.864, 2.134, 11.474], [5.195, 2.833, 12.158], [3.906, 7.888, 8.243], [3.359, 6.539, 11.306], [9.047, 0.356, 5.71], [1.273, 0.52, 8.72], [5.052, 3.951, 6.864], [8.095, 9.594, 6.211], [8.754, 8.41, 8.776], [5.707, 3.826, 10.981], [3.706, 8.118, 11.242], [3.216, 2.632, 10.053], [2.573, 0.771, 6.18], [4.541, 2.48, 7.315], [5.128, 10.182, 6.344], [2.454, 9.015, 11.816], [0.132, 2.067, 12.423], [8.664, 8.85, 11.841], [7.752, 7.82, 12.686], [6.698, 4.921, 10.346], [5.062, 8.358, 12.109], [1.166, 4.43, 13.737], [2.751, 4.177, 10.224], [1.401, 5.165, 12.324], [2.347, 10.496, 7.616], [4.914, 3.537, 13.556], [4.578, 6.407, 8.094], [9.149, 3.288, 10.233], [10.492, 3.017, 11.108], [6.335, 6.279, 11.176], [8.256, 1.924, 10.476], [7.896, 7.128, 8.262], [5.435, 1.147, 7.026], [3.135, 2.264, 6.518], [9.962, 4.317, 7.307], [6.405, 1.758, 12.406], [4.354, 2.448, 8.921], [2.32, 7.533, 8.005], [6.473, 6.124, 6.336], [8.878, 5.3, 6.583], [1.109, 0.936, 5.499], [4.033, 8.537, 9.716], [0.96, 6.769, 8.48], [9.624, 3.639, 8.753], [4.681, 8.892, 7.23], [5.628, 5.337, 7.487], [1.942, 1.752, 9.55], [3.78, 10.468, 5.42], [10.28, 8.752, 12.02], [1.055, 2.804, 13.492], [0.911, 9.92, 9.862], [5.826, 5.68, 22.569], [7.081, 2.178, 24.15], [8.651, 3.892, 19.394], [6.048, 2.187, 20.438], [8.549, 5.682, 22.756], [5.827, 2.179, 22.568], [5.789, 0.429, 24.525], [3.441, 7.317, 19.108], [5.787, 7.435, 24.525], [6.858, 7.428, 16.754], [5.585, 4.734, 15.977], [3.36, 3.934, 17.111], [0.534, 3.931, 24.517], [9.665, 7.43, 23.043], [2.19, 2.304, 18.917], [9.966, 7.287, 20.861], [8.081, 10.298, 12.161], [3.378, 0.596, 19.023], [8.69, 0.566, 19.252], [7.083, 9.177, 24.15], [7.188, 0.391, 20.655], [3.301, 2.181, 22.764], [5.829, 9.175, 22.567], [9.664, 3.93, 23.042], [0.535, 0.43, 24.518], [7.206, 7.627, 20.239], [8.551, 9.179, 22.756], [7.491, 2.262, 18.906], [7.101, 9.759, 18.401], [4.413, 7.433, 23.055], [9.372, 0.035, 17.109], [8.23, 7.428, 24.573], [2.976, 3.93, 24.577], [4.728, 7.459, 20.847], [5.788, 3.933, 24.525], [7.571, 5.554, 18.885], [8.228, 3.93, 24.569], [1.826, 9.179, 24.15], [9.96, 3.897, 20.944], [0.534, 7.43, 24.518], [2.078, 7.416, 20.747], [10.395, 4.955, 14.52], [6.123, 5.737, 20.412], [3.725, 1.807, 15.441], [0.848, 2.172, 20.465], [0.577, 5.674, 22.561], [2.261, 5.64, 18.923], [1.827, 5.678, 24.149], [7.082, 5.68, 24.15], [2.003, 0.153, 17.446], [4.638, 0.463, 20.864], [9.986, 2.236, 18.948], [9.664, 0.431, 23.044], [3.299, 9.183, 22.764], [2.975, 0.431, 24.58], [3.3, 5.682, 22.763], [0.574, 2.178, 22.562], [8.23, 0.429, 24.572], [4.415, 0.431, 23.056], [9.926, 0.557, 20.933], [8.868, 7.182, 19.07], [0.814, 9.022, 20.498], [5.917, 9.263, 20.345], [4.415, 3.933, 23.053], [5.761, 6.739, 13.967], [3.449, 3.95, 19.167], [1.996, 3.914, 20.752], [0.576, 9.176, 22.562], [8.547, 2.18, 22.756], [1.828, 2.18, 24.149], [2.973, 7.43, 24.578], [0.931, 5.632, 20.48], [4.708, 2.15, 18.904], [1.574, 8.339, 18.524], [10.062, 5.51, 18.932], [7.845, 9.206, 16.737], [0.984, 8.878, 15.582], [9.743, 9.213, 19.244], [7.117, 9.831, 15.294], [1.082, 6.118, 16.451], [1.924, 0.246, 20.388], [8.209, 4.024, 14.643], [4.356, 9.226, 18.922], [9.36, 7.892, 17.153], [7.217, 3.943, 20.799], [3.981, 3.558, 15.378], [0.57, 9.396, 17.204], [3.532, 9.85, 14.947], [4.78, 5.71, 18.944], [4.718, 3.929, 20.862], [0.928, 2.409, 16.653], [5.475, 6.571, 15.892]]}, "structure_after_r2SCAN": {"cell_angstrom": [10.5, 10.5, 30.0], "elements": "O O Si O O O O O O O Si O O O Si Si O O Si Si O O Si Si O O Si O Si Si O Si Si Si Si Si O Si Si O Si O Si O O O O O Si O O O O O O Si O O O O O O O Si O O Si O O O O O O Hf Hf Hf O O O Hf O O O O O Hf O O O Hf Hf Hf O O O Hf O O O O O Hf O O O O O O O Hf O O O O Hf O Hf O O Hf Hf O O O Hf O O O O O Hf O Hf Hf Hf Hf O Hf O O O Hf O Hf O O O Nb O O O Tl O Tl O O O Nb Nb Tl O O Tl Nb", "tags": "10100010110100101111011010000011100011111111101011110000100000100001011122112221211122111112122221211212212122121111121221112222222111121112222111111111111111111111", "positions_angstrom": [[8.382, 8.683, 10.27], [10.096, 2.97, 6.344], [1.009, 9.712, 11.469], [10.276, 7.886, 8.468], [8.275, 9.634, 7.824], [0.673, 5.413, 7.586], [8.271, 4.6, 10.733], [6.567, 9.819, 5.679], [1.111, 6.261, 10.013], [0.765, 0.656, 12.152], [7.968, 6.648, 6.693], [4.314, 7.288, 16.762], [10.433, 0.871, 7.889], [6.603, 4.826, 8.685], [6.235, 7.313, 12.456], [10.237, 1.318, 6.334], [2.729, 4.46, 14.594], [9.066, 2.047, 12.977], [7.902, 1.404, 11.993], [2.191, 5.506, 10.956], [8.426, 7.992, 5.838], [3.864, 2.188, 11.47], [5.232, 2.862, 12.104], [3.906, 7.888, 8.243], [3.37, 6.581, 11.27], [9.047, 0.356, 5.71], [1.273, 0.52, 8.72], [5.052, 3.951, 6.864], [8.095, 9.594, 6.211], [8.754, 8.41, 8.776], [5.765, 3.798, 10.901], [3.708, 8.161, 11.224], [3.21, 2.652, 10.043], [2.573, 0.771, 6.18], [4.541, 2.48, 7.315], [5.128, 10.182, 6.344], [2.467, 9.062, 11.805], [0.126, 2.107, 12.44], [8.688, 8.892, 11.826], [7.774, 7.842, 12.645], [6.719, 4.946, 10.332], [5.08, 8.407, 12.064], [1.333, 4.401, 13.773], [2.771, 4.209, 10.176], [1.508, 5.147, 12.348], [2.347, 10.496, 7.616], [5.036, 3.692, 13.44], [4.578, 6.407, 8.094], [9.164, 3.324, 10.243], [10.498, 3.079, 11.132], [6.33, 6.286, 11.18], [8.26, 1.979, 10.492], [7.896, 7.128, 8.262], [5.435, 1.147, 7.026], [3.135, 2.264, 6.518], [9.962, 4.317, 7.307], [6.388, 1.738, 12.38], [4.354, 2.448, 8.921], [2.32, 7.533, 8.005], [6.473, 6.124, 6.336], [8.878, 5.3, 6.583], [1.109, 0.936, 5.499], [4.032, 8.573, 9.696], [0.96, 6.769, 8.48], [9.624, 3.639, 8.753], [4.681, 8.892, 7.23], [5.628, 5.337, 7.487], [1.936, 1.764, 9.545], [3.78, 10.468, 5.42], [10.298, 8.76, 12.015], [1.102, 2.797, 13.49], [0.911, 9.921, 9.857], [6.332, 5.773, 22.494], [7.587, 2.271, 24.076], [9.127, 3.991, 19.327], [6.536, 2.282, 20.362], [9.055, 5.775, 22.681], [6.333, 2.272, 22.494], [6.295, 0.522, 24.451], [3.914, 7.415, 19.044], [6.293, 7.528, 24.45], [7.211, 7.548, 16.6], [5.948, 4.801, 15.861], [3.728, 4.056, 17.056], [1.04, 4.024, 24.442], [10.171, 7.523, 22.969], [2.668, 2.382, 18.852], [10.455, 7.395, 20.788], [8.125, 10.342, 12.144], [3.869, 0.692, 18.969], [9.165, 0.647, 19.179], [7.589, 9.27, 24.076], [7.677, 0.475, 20.58], [3.807, 2.274, 22.69], [6.335, 9.268, 22.492], [10.169, 4.023, 22.968], [1.041, 0.523, 24.443], [7.695, 7.717, 20.186], [9.057, 9.272, 22.682], [7.97, 2.349, 18.849], [7.563, 9.812, 18.342], [4.919, 7.526, 22.98], [9.834, 0.123, 17.039], [8.736, 7.521, 24.499], [3.481, 4.023, 24.502], [5.224, 7.542, 20.767], [6.293, 4.026, 24.451], [8.042, 5.653, 18.812], [8.734, 4.023, 24.494], [2.332, 9.272, 24.076], [10.453, 3.99, 20.865], [1.039, 7.523, 24.443], [2.569, 7.518, 20.698], [10.604, 4.983, 14.589], [6.599, 5.828, 20.331], [4.256, 1.87, 15.462], [1.33, 2.258, 20.393], [1.083, 5.767, 22.486], [2.739, 5.742, 18.874], [2.333, 5.771, 24.074], [7.588, 5.773, 24.075], [2.486, 0.219, 17.37], [5.131, 0.563, 20.782], [10.463, 2.321, 18.878], [10.17, 0.524, 22.97], [3.805, 9.276, 22.69], [3.48, 0.524, 24.505], [3.805, 5.775, 22.688], [1.08, 2.271, 22.488], [8.736, 0.522, 24.497], [4.921, 0.524, 22.981], [10.414, 0.638, 20.85], [9.337, 7.281, 19.012], [1.304, 9.111, 20.429], [6.409, 9.35, 20.262], [4.921, 4.026, 22.979], [5.799, 6.852, 13.958], [3.913, 4.043, 19.106], [2.483, 4.005, 20.678], [1.082, 9.268, 22.488], [9.053, 2.272, 22.682], [2.334, 2.273, 24.074], [3.479, 7.523, 24.503], [1.413, 5.73, 20.413], [5.189, 2.25, 18.834], [2.037, 8.421, 18.473], [10.538, 5.619, 18.864], [8.309, 9.282, 16.652], [1.406, 8.952, 15.531], [10.246, 9.308, 19.14], [7.669, 9.908, 15.171], [1.489, 6.206, 16.414], [2.414, 0.334, 20.323], [8.357, 4.767, 13.92], [4.826, 9.323, 18.854], [9.765, 7.95, 17.077], [7.715, 4.04, 20.731], [4.327, 3.63, 15.34], [1.037, 9.496, 17.156], [3.914, 9.956, 14.96], [5.268, 5.802, 18.847], [5.217, 4.035, 20.781], [1.275, 2.488, 16.608], [5.779, 6.645, 15.894]]}, "run_times": ["melt and quench of 2 cells with the learned potential PET-MAD, 64 runs (164 atoms): 2,164 to 11,485 s each on 4 vCPUs (AMD EPYC, Intel Xeon).", "r²SCAN relaxation, 126 runs (164 atoms): 118 to 1,470 s each on 16 vCPUs (AMD EPYC, Intel Xeon).", "HSE06 single point, 4 runs (164 atoms): 446 to 1,003 s each on 16 vCPUs (AMD EPYC, Intel Xeon)."]}